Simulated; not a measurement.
{"formula": "NaLi6TaO6", "space_group": "R-3m", "property": "electric field gradients and quadrupole couplings", "method": {"name": "r²SCAN", "program": "dft", "known_error": "In our tests on 74 crystals, 83 quadrupole couplings of various elements lay typically 10% from the measured ones, and within 25% four times in five, though small ones can be far off."}, "notes": ["The gradients are for atoms at rest. Vzz is the tensor's principal value of largest size. A coupling is the size of eQVzz/h, for the isotope's tabulated quadrupole moment Q (Stone, IAEA, INDC(NDS)-0833, 2021).", "Spin–orbit coupling is left out, which can move the gradients at and beside Ta. In our tests it moved some heavy elements' by next to nothing, and Bi's in Bi₂Se₃ by over half.", "The remaining notes are on the crystal's structure and ground state.", "In a wide-gap oxide of Ti, V, Nb, Ta, Mo or W, the gap in r²SCAN is typically 0 to 15% below the measured edge of absorption, by our tests."], "structure": {"cell": {"a": 8.136, "c": 7.129}, "sites": [["Na", "3a", 0, 0, 0], ["Li", "18g", 0.3452, 0, 0.5], ["Ta", "3b", 0, 0, 0.5], ["O", "18h", 0.1192, 0.8808, 0.6541]], "relaxed_in": "r²SCAN", "starting_structure": "a calculated one, made by putting other elements into a structure from the Materials Project or the Crystallography Open Database and relaxing it with the learned potential PET-OMat"}, "values": {"sites": {"Na": {"Vzz_1e21_V_per_m2": -0.42, "asymmetry": 0.0, "Vzz_axis": "along c", "isotope": "23Na", "quadrupole_coupling_size_MHz": 1.06, "highest_NQR_line_MHz": 0.531}, "Li": {"Vzz_1e21_V_per_m2": 0.22, "asymmetry": 0.27, "isotope": "7Li", "quadrupole_coupling_size_MHz": 0.212, "highest_NQR_line_MHz": 0.107}, "Ta": {"Vzz_1e21_V_per_m2": 14.1, "asymmetry": 0.0, "isotope": "181Ta", "quadrupole_coupling_size_MHz": 1078, "highest_NQR_line_MHz": 231}, "O": {"Vzz_1e21_V_per_m2": 1.91, "asymmetry": 0.51, "isotope": "17O", "quadrupole_coupling_size_MHz": 1.18, "highest_NQR_line_MHz": 0.338}}}, "ground_state": {"method": "r²SCAN", "program": "dft", "energy_above_hull_meV_per_atom": 19, "magnetic_order": "none"}, "run_times": {"this_property": ["r²SCAN single point with electric field gradients (14 atoms, 7×7×7 k-mesh): 15 s on 4 vCPUs (Intel Xeon)."]}}